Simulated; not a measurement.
{"what": "the F 1s, Pt 4f, Hf 4f and O 1s XPS lines at a defect", "defect": "F in place of O", "place": "2.4 Å from the electrode's outer plane at interface 1", "stack": "monoclinic HfO₂(010) between Pt(111) electrodes", "series": ["XPS lines: Impurities in place of O at interface 1, in a stack of monoclinic HfO₂(010) between Pt(111) electrodes, by the element", "XPS lines: F in place of O at the interface, for monoclinic HfO₂ between electrodes, by the electrode"], "model": "The clean cell has 248 atoms and an area of 107 Å², with sides of 11.0 and 10.2 Å. It repeats the electrode and the oxide with no vacuum, so it's a shorted capacitor with two interfaces, whose outer planes of metal are 21.2 Å apart. The electrode is 5 atomic planes of fcc Pt(111). It's strained by +2.0% and −2.7% in the plane, to fit the oxide, which has r²SCAN's lattice. The oxide has its exact formula, with no further oxygen for the electrode. From interface 1 to 2, its planes of 8 cations have 8, 16, 16, 16, 16, 16, 16 and 8 O atoms before, between and after them. The learned potential PET-MAD annealed its faces from 2200 K, with springs that kept the electrode whole and the layers from mixing. r²SCAN took the lowest of 3 such stacks, tried 28 local disturbances on it (none of the last round lowered it by over 0.06 eV), and relaxed its atoms and period. It is one model, and a real interface has many structures.", "method": "XPS binding energies by ΔSCF in VASP 6.6.1, with plane waves to 420 eV and PAW potentials, in the meta-GGA r²SCAN, the meta-GGA LAK and the GGA PBEsol, each self-consistent. A binding energy is the total energy with one core electron taken from one atom, less the ground state's, with the atoms held. The valence electrons relax about the hole. The hole is spherical and has no spin, and the other core electrons are frozen, so there are no multiplets, spin–orbit splittings, satellites or widths. The structures were relaxed beforehand in our DFT code's r²SCAN. The runs have the one k-point (¼, ¼, 0), 0.2 eV of Gaussian smearing and no spin. The electron goes to the Fermi level, so the cell stays neutral. The hole's periodic images are removed by this study's own model of a Gaussian charge between grounded plates, with the oxide's calculated optical permittivity. The metal's electrons screen the hole, partly on its own atom, whose gain is counted in the bands within about 1 eV of the Fermi level. Holes are made only in the metal and within about 5.5 Å of it, since in so small a cell a further one and its images can pull the oxide's conduction band down to the Fermi level. The defect has the lowest form that a search found near its site, from starts that were built by rule or proposed by learned potentials. It's named as it was built, and its bonds show what it became. Only a few of the added and near atoms have a hole. Most near ones were picked for a bond to an added atom or for the largest change of their potential in our DFT code, so they aren't typical. The Fermi level sets its charge. Its own images are removed by that model too, with the static permittivity and a charge that is fitted to the far atoms' levels. The PAW files are F, Hf_sv_GW, O and Pt_sv_GW. Where mixing didn't settle, a run went on by direct minimisation, and any error from FEXCP is that first try's.", "known_errors": "Against measurements, this study's HSE06 values (r²SCAN's at metals) were off on average by 0.32 eV (28.4%) in 55 shifts of atoms at interfaces or defects (with the right sign in 50 of the 51 of 0.3 eV or more), 0.33 eV (12.1%) in 16 shifts between layers (with the right sign in 16 of the 16 of 0.3 eV or more) and 0.42 eV (42% of a typical shift of 1 eV) in 38 lines counted from another element's or from a metal's Fermi level. Our marks are 25% with nine right signs in ten for each of the first two groups, and 0.5 eV for the third. By those, the first misses. Without GeO₂'s values, whose miss led us to change Ge's PAW file, the first group was 0.29 eV (26.6%) off, and the first misses. 49 more measured values have no calculated one. A measured peak's assignment to a bonding is itself often inferred, and some were measured on another shell, as Ga's and Ge's 3d. Of the shifts in the first two groups, O's 12 were 0.50 eV (32.1%) off. As a test of the frozen core, HSE06's shifts between gas molecules were set against all-electron ΔSCF in PySCF: F 1s was, on average over 9 shifts, 0.05 eV (3%) off, mostly too large; Pt 4f was, in one shift, 0.19 eV (4%) too large; Hf 4f was, on average over 3 shifts, 0.29 eV (21%) too large; O 1s was, on average over 15 shifts, 0.02 eV (1%) off. The oxide's binding energies include this model's interface dipole, and are probably too high: against 18 measurements, such stacks' barriers for electrons in our DFT code's HSE06 were 0.8 eV off on average (25%) with oxidised interfaces and 1.3 eV (42%) with stoichiometric ones, mostly too low. In r²SCAN, in two stacks on Ru, a 4 × 4 mesh of k-points lowered the metal's line by 0.12 to 0.13 eV, which can be most of a metal atom's shift, and six of the oxide's by up to 0.06 eV (6% of a shift of 1 eV). In four stacks, twice the area moved eight of the oxide's lines by −0.07 to +0.12 eV. It raised most those whose hole draws part of an electron into the oxide, as happens where the barrier is low. ", "conventions": "A shift is positive where the binding energy is higher, and counts from a layer's mean line in the clean stack: Pt 4f from that of the electrode and Hf 4f and O 1s from that of the monoclinic HfO₂(010). A mean line is that of the layer's regular inner atoms, with their mean initial state and the mean screening of up to three of them. In the oxide they are those 3 to 5.5 Å from the metal, which screens them more than it would a thick film, and so unevenly that this zero is uncertain by a few tenths of an eV. A shift's initial-state part is that of the core's Kohn–Sham level in the ground state, and its final-state part is the rest, which comes from how the hole is screened. Each binding energy is calculated as a difference from the same line in a gas, and put on an absolute scale by the measured F 1s at 694.23 eV in HF (as given in Huang, J. Chem. Theory Comput., 20, 7990, 2024) and O 1s at 539.9 eV in H₂O (as given in Huang, J. Chem. Theory Comput., 20, 7990, 2024). A shift uses no measured value. Bader charges are our DFT code's, in r²SCAN, without the hole. Atoms keep their numbers in the clean stack. A depth counts from the plane that divides two layers, which an interface's own atoms can lie on either side of. Added atoms follow the last. A change is an atom's binding energy with the defect, less its own in the clean stack. Places in Å count from the defect's centre, with z across the layers.", "mean_lines_of_the_clean_stack": [{"line": "Pt 4f", "layer": "electrode", "inner_atoms": 16, "of_which_a_hole_counts_in_the_mean": 1, "shift_eV": "the zero", "standard_deviation_of_their_initial_state_shifts_in_PBEsol_eV": 0.04}, {"line": "Hf 4f", "layer": "monoclinic HfO₂(010)", "inner_atoms": 11, "of_which_a_hole_counts_in_the_mean": 3, "shift_eV": "the zero", "Hf 4f binding energy from the Fermi level, less that of gaseous HfF₄ from the vacuum, eV": {"r²SCAN": -8.87, "LAK": -8.72, "PBEsol": -8.86}, "standard_deviation_of_their_initial_state_shifts_in_PBEsol_eV": 0.28, "part of the line that is screening by the other layers, in the continuum model, eV": -0.22}, {"line": "O 1s", "layer": "monoclinic HfO₂(010)", "inner_atoms": 32, "of_which_a_hole_counts_in_the_mean": 3, "shift_eV": "the zero", "O 1s binding energy from the Fermi level, eV": {"r²SCAN": 530.21, "LAK": 530.18, "PBEsol": 530.38}, "standard_deviation_of_their_initial_state_shifts_in_PBEsol_eV": 0.23, "part of the line that is screening by the other layers, in the continuum model, eV": -0.31}], "the_same_atoms_in_the_clean_stack": [{"atom": "Pt73", "place": "in the electrode's outer plane at interface 1", "bonds_angstrom": {"O85": 2.136, "Pt70": 2.673, "Pt77": 2.694, "Pt74": 2.724, "Pt59": 2.787, "Pt76": 2.808, "Pt69": 2.814, "Pt58": 2.921, "Pt72": 2.948, "Pt55": 3.026}, "bader_charge": 0.15, "Pt 4f shift, eV": {"r²SCAN": 0.31, "LAK": 0.36, "PBEsol": 0.25}, "parts_of_PBEsol's_shift_eV": {"initial_state": 0.15, "final_state": 0.1}}, {"atom": "Hf93", "place": "2.9 Å into the monoclinic HfO₂(010) from the electrode's outer plane at interface 1", "bonds_angstrom": {"O109": 1.994, "O85": 2.046, "O81": 2.071, "O97": 2.126, "O101": 2.313, "O105": 2.426, "Pt76": 3.132}, "bader_charge": 2.63, "Hf 4f shift, eV": {"r²SCAN": -0.3, "LAK": -0.31, "PBEsol": -0.27}, "parts_of_PBEsol's_shift_eV": {"initial_state": 0.1, "final_state": -0.37}, "Hf 4f binding energy from the Fermi level, less that of gaseous HfF₄ from the vacuum, eV": {"r²SCAN": -9.17, "LAK": -9.03, "PBEsol": -9.13}, "its_gain_of_electrons_with_the_hole_in_r²SCAN": 0.11}, {"atom": "O101", "place": "4.2 Å into the monoclinic HfO₂(010) from the electrode's outer plane at interface 1", "bonds_angstrom": {"Hf117": 2.133, "Hf114": 2.145, "Hf91": 2.176, "Hf93": 2.313}, "bader_charge": -1.35, "O 1s shift, eV": {"r²SCAN": -0.03, "LAK": -0.05, "PBEsol": 0.0}, "parts_of_PBEsol's_shift_eV": {"initial_state": 0.02, "final_state": -0.02}, "O 1s binding energy from the Fermi level, eV": {"r²SCAN": 530.18, "LAK": 530.13, "PBEsol": 530.38}, "its_gain_of_electrons_with_the_hole_in_r²SCAN": 0.0}], "with_the_defect": [{"place": "2.4 Å into the monoclinic HfO₂(010) from the electrode's outer plane at interface 1", "new_bonds_angstrom": {"Hf92–F249": 2.35, "Hf93–F249": 2.11}, "atoms_with_a_hole": [{"atom": "F249", "which": "added", "place": "2.4 Å into the monoclinic HfO₂(010) from the electrode's outer plane at interface 1", "bonds_angstrom": {"Hf93": 2.11, "Hf92": 2.351}, "bond_angles_degrees": [144], "bader_charge": -0.8, "F 1s binding energy from the Fermi level, eV": {"r²SCAN": 684.09, "LAK": 684.26, "PBEsol": 684.07}, "its_gain_of_electrons_with_the_hole_in_r²SCAN": -0.01}, {"atom": "Pt73", "which": "2.7 Å from the defect's centre", "place": "in the electrode's outer plane at interface 1", "bonds_angstrom": {"Pt77": 2.688, "Pt70": 2.702, "Pt58": 2.724, "Pt59": 2.73, "Pt76": 2.749, "Pt69": 2.763, "Pt74": 2.807, "Pt55": 2.825, "Pt72": 2.842}, "bader_charge": -0.02, "Pt 4f shift, eV": {"r²SCAN": -0.15, "LAK": -0.13, "PBEsol": -0.17}, "parts_of_PBEsol's_shift_eV": {"initial_state": -0.25, "final_state": 0.08}, "change_eV": {"r²SCAN": -0.47, "LAK": -0.48, "PBEsol": -0.42}, "parts_of_PBEsol's_change_eV": {"initial_state": -0.4, "final_state": -0.02}}, {"atom": "Hf93", "which": "bonded to the added F", "place": "3.0 Å into the monoclinic HfO₂(010) from the electrode's outer plane at interface 1", "bonds_angstrom": {"O109": 1.988, "O81": 2.056, "O97": 2.101, "F249": 2.11, "O105": 2.233, "O101": 2.247, "Pt76": 3.204}, "bader_charge": 2.67, "Hf 4f shift, eV": {"r²SCAN": 0.07, "LAK": 0.06, "PBEsol": 0.08}, "parts_of_PBEsol's_shift_eV": {"initial_state": 0.39, "final_state": -0.31}, "Hf 4f binding energy from the Fermi level, less that of gaseous HfF₄ from the vacuum, eV": {"r²SCAN": -8.8, "LAK": -8.66, "PBEsol": -8.79}, "its_gain_of_electrons_with_the_hole_in_r²SCAN": 0.18, "change_eV": {"r²SCAN": 0.37, "LAK": 0.38, "PBEsol": 0.34}, "parts_of_PBEsol's_change_eV": {"initial_state": 0.29, "final_state": 0.05}}, {"atom": "O101", "which": "3.6 Å from the defect's centre", "place": "4.2 Å into the monoclinic HfO₂(010) from the electrode's outer plane at interface 1", "bonds_angstrom": {"Hf117": 2.139, "Hf114": 2.154, "Hf91": 2.171, "Hf93": 2.247}, "bader_charge": -1.35, "O 1s shift, eV": {"r²SCAN": 0.15, "LAK": 0.13, "PBEsol": 0.17}, "parts_of_PBEsol's_shift_eV": {"initial_state": 0.15, "final_state": 0.02}, "O 1s binding energy from the Fermi level, eV": {"r²SCAN": 530.36, "LAK": 530.31, "PBEsol": 530.54}, "its_gain_of_electrons_with_the_hole_in_r²SCAN": 0.0, "change_eV": {"r²SCAN": 0.18, "LAK": 0.18, "PBEsol": 0.16}, "parts_of_PBEsol's_change_eV": {"initial_state": 0.13, "final_state": 0.03}}], "near_atoms_angstrom": {"F249": [0.0, 0.0, 0.0], "Hf93": [0.31, -1.97, 0.68], "Hf92": [-1.39, 1.88, 0.22], "O109": [0.13, -0.93, 2.36], "O100": [-2.14, 0.38, 1.39], "Pt73": [0.25, -0.64, -2.56], "O103": [0.12, 2.08, 1.76], "O81": [-1.24, -2.58, -0.52], "Pt70": [-1.08, 1.71, -2.47], "O107": [2.41, 1.03, 1.82], "Pt74": [1.7, 1.72, -2.1], "O97": [2.34, -1.91, 1.22], "Hf94": [1.93, 2.6, 0.57], "Hf119": [0.93, 0.72, 3.28], "O82": [0.13, 3.63, -0.21], "Hf114": [-1.94, -0.99, 2.91], "O101": [-1.44, -2.79, 1.83]}, "PBEsol's initial-state changes of the near atoms' lines, with no hole, eV": {"Hf93 4f": 0.29, "Hf92 4f": 0.2, "O109 1s": 0.07, "O100 1s": 0.09, "Pt73 4f": -0.4, "O103 1s": 0.03, "O81 1s": 0.09, "Pt70 4f": 0.02, "O107 1s": 0.05, "Pt74 4f": -0.03, "O97 1s": 0.08, "Hf94 4f": 0.05, "Hf119 4f": 0.08, "O82 1s": 0.05, "Hf114 4f": 0.1, "O101 1s": 0.13}}], "agreement_of_the_functionals_on_the_changes": {"margin": 0.1, "all methods": {"on_each_atom's_sign": {"agree": 3, "disagree": 0}, "on_each_pair's_order": {"agree": 3, "disagree": 0}}, "LAK against r²SCAN": {"on_each_atom's_sign": {"agree": 3, "disagree": 0}, "on_each_pair's_order": {"agree": 3, "disagree": 0}, "mean_difference": 0.0, "mean_absolute_difference_as_percent_of_the_mean_size": 2.0, "mean_absolute_difference_in_changes_between_atoms_as_percent_of_their_mean_size": 2.4}, "PBEsol against r²SCAN": {"on_each_atom's_sign": {"agree": 3, "disagree": 0}, "on_each_pair's_order": {"agree": 3, "disagree": 0}, "mean_difference": 0.0, "mean_absolute_difference_as_percent_of_the_mean_size": 9.8, "mean_absolute_difference_in_changes_between_atoms_as_percent_of_their_mean_size": 9.5}}, "median minutes for one hole on 32 CPUs, with each functional starting from the last one's orbitals": {"PBEsol": 24.0, "r²SCAN": 18.6, "LAK": 21.4}, "run_times": ["single points of the ground state in VASP, in PBEsol, then r²SCAN, then LAK, 2 runs (248 atoms): 2,904 to 4,120 s each on 32 vCPUs (AMD EPYC).", "single points with a core hole in VASP, in PBEsol, then r²SCAN, then LAK, 13 runs (248 atoms): 2,348 to 5,925 s each on 32 vCPUs (AMD EPYC, Intel Xeon)."]}